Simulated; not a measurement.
{"formula": "SnO2", "space_group": "Pbcn", "property": "point defect", "of": {"defect": "interstitial H"}, "method": {"name": "HSE06 supercell at one k-point, with the atoms held where r²SCAN left them after a search in PBEsol, and corrected for its size", "program": "VASP 6.6.1, with our DFT code for the band gap and the permittivities, and pydefect 0.10.1 for the correction", "known_error": "Hydrogen's levels were 0.09 eV from measured ones on average in eight semiconductors, though in wide gaps it came out deep where a shallow state is also seen."}, "notes": ["Charges from +1 to −1 were calculated, in a supercell of 96 atoms whose images lie 11.1 Å apart. There, at one mean-value k-point, away from Γ, VASP relaxed ten defect structures with PBEsol, and then, with r²SCAN, the best at each charge that the defect held. A relaxation stops, often at its first step in the second functional, once it is predicted to gain under 4 meV more in the first or 8 meV in the second, and that gain is counted. One that runs out of steps may have up to 50 meV left. The size correction (after Kumagai and Oba) uses a static permittivity of 11.4 to 12.0 by axis.", "Only the nearest neighbours are listed, so longer bonds may be left out.", "The remaining notes are on the crystal's structure and ground state.", "The gap of an oxide of Zn, Cd, In or tetravalent Sn in r²SCAN is often half the real one."], "caution": "Some of these results are doubtful; see the notes after them.", "values": {"host_band_gap_eV": 3.13, "stable_charges": [1, 0], "transition_levels": [{"charges": "+1/0", "above_valence_band_eV": 3.11, "below_conduction_band_eV": 0.02, "kind": "shallow donor"}]}, "structure": {"cell": {"a": 4.731, "b": 5.745, "c": 5.239}, "sites": [["Sn", "4c", 0, 0.1651, 0.25], ["O", "8d", 0.2298, 0.1077, 0.5789]], "relaxed_in": "r²SCAN", "starting_structure": "a calculated one from the Open Quantum Materials Database"}, "ground_state": {"method": "r²SCAN", "program": "our DFT code", "energy_above_hull_meV_per_atom": 17, "magnetic_order": "none"}, "notes_on_the_results": {"notes": ["VASP then ran HSE06 on two of the defect's structures and on the perfect cell, with the atoms held. Those are the states that were stable in r²SCAN or might become so, and the hybrid hasn't tested any other charge. The valence-band top is the perfect cell's highest level, moved by r²SCAN's step from its k-point to the true top, and the gap of 3.1 eV is HSE06's by our DFT code. These values leave out spin–orbit coupling, which hardly changes the ground state's gap.", "As the Fermi level rises through the gap, the defect's charge goes from +1 to 0. (+1/0) is shallow: no deeper state of its electron was found, and a hydrogen-like model with a calculated band mass of 0.21 free-electron masses binds it by roughly 0.022 eV. No negative state was found to be stable in the gap.", "Counting from the valence-band top, the study from r²SCAN's energies, in the same gap, has (+1/0) shallow, about 0.022 eV from the conduction-band bottom by a hydrogen-like model.", "At a charge of +1, it has 1 O at 1.08 Å.", "In HSE06 some of the charge is in a band at a charge of 0, so that state is left out.", "These further numbers aren't settled. A state at a charge of 0 isn't counted, since some of the charge is in a band. If it is counted, then by HSE06's own states, at +1 and 0, (+1/0) lies 0.52 eV inside the conduction band. The energy of so spread an electron depends on the cell. At its one k-point, the perfect crystal's lowest empty level lies 0.79 eV above the conduction-band bottom, and the electron gains up to 0.11 eV by exchange with itself.", "A shallow level's depth isn't the hybrid's own, since the model takes its mass and permittivity from the study in r²SCAN. HSE06 often makes so wide a gap too narrow, by a few tenths of an eV or, in the widest, by over 2 eV, so levels may lie further from one edge or both than is given, and one just inside the true gap may be missed.", "The remaining notes are on the crystal's structure and ground state.", "The crystal lies 17 meV per atom above another structure of this formula, one from the Materials Project in space group P4_2/mnm."]}, "run_times": {"this_property": ["Our DFT code, r²SCAN single point (12 atoms, 72 k-points): 7 s on 4 vCPUs (Intel Xeon Platinum 8488C).", "Our DFT code, HSE06 single point with band energies (12 atoms, 64 k-points, bands at 2 k-points): 21 s on 16 vCPUs (Intel Xeon 6975P-C).", "Our DFT code, r²SCAN single point with band energies (12 atoms, 128 k-points, bands at 4 k-points): 5 s on 4 vCPUs (AMD EPYC).", "Our DFT code, r²SCAN DFPT Γ-point phonons, permittivity and Born charges with their ground state (12 atoms, 120 k-points, further k-points of its own for the field's response): 2.6 min on 4 vCPUs (Intel Xeon 6975P-C).", "pydefect, finite-size charge corrections, 11 runs: 2 to 3 s each on 4 vCPUs (Intel Xeon), summing to 26 s.", "Its runs, timed or not, include those on the perfect crystal, and the semilocal search for the defect's structures."]}}